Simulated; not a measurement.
{"formula": "NiVSe3", "space_group": "Ama2", "property": "magnetic ordering temperature, exchange couplings and magnons", "method": {"name": "r²SCAN linear response, with a classical Monte Carlo", "program": "The DFT code and UppASD 6.0.2"}, "notes": ["The spins are turned slightly, with all the electrons free to relax, and the energy is mapped on E = −Σ J e·e over pairs of unit vectors, so a positive J favours parallel spins.", "The Curie–Weiss temperature is much rougher than an ordering temperature, and can have the wrong sign where couplings compete.", "A coupling's neighbours are the number of such pairs that an atom of its first site has, on average.", "An element's sites are numbered as they come in the structure.", "The remaining notes are on the crystal's structure and ground state.", "Without a U, r²SCAN+rVV10 can turn an insulating sulfide or selenide with moments into a metal, as r²SCAN did GaV₄S₈ in our tests, though most such metals had no gap in HSE06 either.", "r²SCAN+rVV10 can give a metal moments that are too large, or that the real one lacks, and can choose the wrong order."], "caution": "Some of these results are doubtful; see the notes after them.", "values": {"neel_temperature_K": 170, "mean_field_temperature_K": 235, "curie_weiss_temperature_K": 195, "model_keeps_the_order": true, "magnon_bandwidth_meV": 200, "fastest_magnon_speed_km_per_s": 27, "mean_spins_by_hirshfeld_partitioning_μB": {"V": 0.95}, "chief_couplings": [{"pair": "V–V", "distance_Å": 3.43, "neighbours": 2, "spins": "parallel", "J_meV": 12.7}, {"pair": "V–V", "distance_Å": 4.85, "neighbours": 4, "spins": "opposed", "J_meV": -0.2}, {"pair": "V–V", "distance_Å": 5.82, "neighbours": 2, "spins": "parallel", "J_meV": 1.2}, {"pair": "V–V", "distance_Å": 6.75, "neighbours": 4, "spins": "parallel", "J_meV": 4.3}, {"pair": "V–V", "distance_Å": 6.86, "neighbours": 2, "spins": "parallel", "J_meV": 3.0}, {"pair": "V–V", "distance_Å": 6.86, "neighbours": 4, "spins": "opposed", "J_meV": -0.6}, {"pair": "V–V", "distance_Å": 7.25, "neighbours": 2, "spins": "opposed", "J_meV": -0.5}, {"pair": "V–V", "distance_Å": 8.99, "neighbours": 4, "spins": "parallel", "J_meV": 0.6}]}, "structure": {"cell": {"a": 3.427, "b": 21.044, "c": 5.819}, "sites": [["Ni", "4b", 0.25, 0.1315, 0], ["V", "4b", 0.25, 0.3327, 0.152], ["Se", "4b", 0.25, 0.1231, 0.3912], ["Se", "4b", 0.25, 0.2321, 0.8556], ["Se", "4b", 0.25, 0.4294, 0.3738]], "relaxed_in": "r²SCAN+rVV10", "starting_structure": "a calculated one from the Alexandria database"}, "ground_state": {"method": "r²SCAN+rVV10", "program": "dft", "energy_above_hull_meV_per_atom": 154, "magnetic_order": "antiferromagnetic", "kind_of_order_is_decided_in_this_method": null}, "notes_on_the_results": {"notes": ["In this calculation it is a metal. The moments on Ni (0.40 μB), Se1 (0.12 μB) and Se3 (0.11 μB) count as induced, and not as spins. Induced moments are by Hirshfeld's partitioning. The spins of V are given the atoms' own moments, by Hirshfeld's partitioning, since the DFT code's figure for the moment that turns with each is much smaller, or of the other sign. The magnons depend on that choice, and are rough.", "All of one atom's couplings add up to: V +60.8 meV. In such a sum each counts as positive where it favours this order. The model fades them out between 12 and 24 Å, and each sum is of the faded ones, though the chief couplings are given whole. In the model, parallel spins lie 5.2 meV per spin above this order, with the structure held.", "In the model this order is stable against every small turn, so no spiral, canting or other order lies lower.", "In one direction its order has next to no stiffness, since its layers or chains are hardly coupled or since couplings cancel, and a lone layer or chain of such spins never quite orders. So the Monte Carlo's figure is only an estimate: the temperature at which the order spreads across the finite sample that was simulated, or across one of its layers. Whether and where the real crystal orders would depend on its anisotropy and on quantum fluctuations, which are left out.", "The magnons are from linear spin-wave theory without anisotropy. The long waves' speed in the slowest direction couldn't be settled. The higher magnons would be broadened by the electrons' spin flips. The model holds these small moments at a fixed size, so its magnons may be far off.", "The response is on a k-mesh of 480 points, with a smearing of 0.1 eV.", "Moments this small change their size as they turn, which the model leaves out, so the temperatures may be wrong by a factor of two or more.", "A metal's distant couplings converge slowly. In our test on 142 metals of up to 16 atoms, by the force theorem, a k-mesh 1.5 times as fine, with the couplings faded out by 36 Å, changed the mean-field temperature by a median 1%. It changed those stiffnesses and magnon speeds that we would give as values by a median 3%, and one in ten by over 14%, and it reversed the order's stability against small turns in 9 of the metals.", "The remaining notes are on the crystal's structure and ground state.", "Whether the kind of order is decided isn't given, since it didn't pass our checks."]}, "run_times": {"this_property": ["r²SCAN single point (10 atoms, 80 k-points, spin-polarised, light settings): 36 s on 4 vCPUs (Intel Xeon).", "r²SCAN single point with exchange couplings (10 atoms, 480 k-points, spin-polarised): 25 min on 16 vCPUs (Intel Xeon).", "UppASD, classical Heisenberg Monte Carlo temperature scan with the model's ground state and spin waves (2 spins and 550 couplings per cell, supercells of some thousands of spins): 5.5 min on 2 vCPUs (AMD EPYC).", "Together these used 6.8 vCPU-hours."]}}